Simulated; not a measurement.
{"formula": "Ti2W", "space_group": "I4/mmm", "property": "orbital make-up of the electronic states", "method": {"name": "r²SCAN, with Löwdin's projections of the states", "program": "our DFT code", "known_error": "In our tests on 61 crystals, our DFT code and VASP agreed within 0.05 eV on a centre and 1 point on a share nine times in ten, but another choice of orbitals often changes a share by 10 to 60% of itself, and typically moves a centre by 0.1 eV, or by 0.3 for an early metal's d and 0.7 for a metal's p."}, "notes": ["Our DFT code projects the states on free atoms' orbitals, made orthogonal by Löwdin's method, and our own script averages over energy, so counts and shares are approximate.", "A shell's centre is the mean energy of the middle 80% of its filled states, over all its element's atoms, and its marks are the means around their 10% and 90% points. Its count includes its share of the bonds, so a formally empty shell has one too.", "Energies are from the Fermi level, and states are counted down to −17 eV. A shell may have gaps between its marks, so its centre is a mean and needn't be a level. Weight in a distant band can pull a mark far out, and the centre too.", "Densities of states are of both spins, and are converged to about 5%, except beside narrow peaks and in dips. Those at the Fermi level are averaged over about 0.1 eV, so beside a steep edge they take in its tail.", "The rest of the states lies in shells that aren't named, such as most elements' outer s, or in no orbital, as between the atoms. Most metals' empty p shells aren't projected on, so their neighbours' counts and shares take in part of that weight.", "These states are calculated without spin–orbit coupling, which would split W 5d."], "caution": "The crystal's structure or ground state is in some doubt; see the notes after the results.", "values": {"filled_shells": {"Ti 3d": {"electrons_per_atom": 2.9, "centre_eV": -1.4, "lower_mark_eV": -3.1, "upper_mark_eV": -0.2}, "W 5d": {"electrons_per_atom": 5.2, "centre_eV": -1.78, "lower_mark_eV": -3.3, "upper_mark_eV": -0.5}}, "states_at_the_fermi_level_per_eV_per_atom": 1.15, "mean_states_per_eV_per_atom_in_ranges_from_the_fermi_level": {"−1.5 to 0 eV": 1.42, "−0.3 to 0 eV": 1.35, "0 to 0.3 eV": 1.09, "0 to 1.5 eV": 0.84}, "shares_at_the_fermi_level_percent": {"Ti 3d": 58, "W 5d": 24, "the rest": 18}, "states_at_the_fermi_level_per_eV_per_atom_of_its_element": {"Ti 3d": 1.0, "W 5d": 0.83}}, "structure": {"cell": {"a": 3.219, "c": 9.639}, "sites": [["Ti", "4e", 0, 0, 0.3472], ["W", "2a", 0, 0, 0]], "relaxed_in": "r²SCAN", "starting_structure": "a calculated one from the Open Quantum Materials Database"}, "ground_state": {"method": "r²SCAN", "program": "our DFT code", "energy_above_hull_meV_per_atom": 97, "magnetic_order": "ferromagnetic"}, "notes_on_the_results": {"notes": ["Within 1.5 eV of the Fermi level the density of states, per eV and atom and averaged over about 0.1 eV, is highest (1.55) at −0.75 eV. It stays above half of that from −1.73 to +0.83 eV, which reaches beyond those 1.5 eV. Within 1.5 eV of the Fermi level it is lowest (0.50) at +1.10 eV.", "The remaining notes are on the crystal's structure and ground state.", "Another structure of this formula, one from Alexandria in space group P-3m1, lies 51 meV per atom below the crystal.", "DFT often gives a metal weak moments that the real one lacks, so this one's may not be real."]}, "run_times": {"this_property": ["Our DFT code, r²SCAN single point with density of states (3 atoms, 12×12×12 k-mesh, 21×21×21 k-mesh for the density of states, spin-polarised): 18 s on 16 vCPUs (Intel Xeon)."]}}